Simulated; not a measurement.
{"formula": "Zn4MnSe5", "space_group": "I-4", "property": "magnetic ordering temperature, exchange couplings and magnons", "method": {"name": "r²SCAN+rVV10 fit to collinear orders' energies, with a classical Monte Carlo", "program": "The DFT code and UppASD 6.0.2", "known_error": "On insulators in our tests, it came within a quarter of the measured ordering temperature for 8 of 17, and was mostly too high."}, "notes": ["The couplings are from the energies of collinear orders, with the relaxed crystal held. 12 runs were made, in cells of up to 40 atoms. The k-meshes have 15 to 24 points.", "The Curie–Weiss temperature is much rougher than an ordering temperature, and can have the wrong sign where couplings compete.", "With the same couplings, quantum spins S would have mean-field and Curie–Weiss temperatures (S + 1)/S times as large as these classical ones.", "For Cr, Mn, Fe and Ni, r²SCAN's couplings are about 1.2 to 2.2 times too strong (judging by Alaei et al., arXiv:2504.15764). Classical spins order too low, which partly hides that in the temperature.", "The remaining notes are on the crystal's structure and ground state.", "Without a U, the gap in r²SCAN+rVV10 of a compound with moments on an open d shell can be several times too narrow.", "r²SCAN+rVV10 can choose the wrong magnetic order, or give one to a crystal that really has none."], "caution": "Some of these results are doubtful; see the notes after them.", "structure": {"cell": {"a": 8.979, "c": 5.685}, "sites": [["Zn", "8g", 0.0998, 0.3022, 0.5007], ["Mn", "2a", 0, 0, 0], ["Se", "2c", 0, 0.5, 0.25], ["Se", "8g", 0.1027, 0.7962, 0.7425]], "relaxed_in": "r²SCAN+rVV10", "starting_structure": "a guess, made by putting other elements into a structure that a learned potential had relaxed, and scaling its cell"}, "values": {"neel_temperature_K": null}, "ground_state": {"method": "r²SCAN+rVV10", "program": "dft", "energy_above_hull_meV_per_atom": 14, "magnetic_order": "antiferromagnetic"}, "notes_on_the_results": {"notes": ["The fit is too poor for any of the figures below to be given as a value. Such a misfit comes from couplings of more than two spins, from orbitals that are filled differently in different orders, or from longer couplings than could be fitted.", "They are fitted to E = −Σ J e·e over pairs of unit vectors, so a positive J favours parallel spins. There are 3 couplings, out to 9.0 Å, which take in those of longer bonds. Of the couplings, 1 is too small to tell from none, and taken as none. The fit misses the energies by 0.27 meV per spin, where those energies span 3.4 meV per spin. The spins are Mn 5.0 μB, by the orders' net moments.", "The chief couplings in meV, each with the first atom's number of such neighbours and how their spins lie: Mn–Mn −0.33 (2 at 5.69 Å, parallel), −0.40 (8 at 6.96 Å, opposed).", "All of one atom's couplings add up to: Mn +2.54 meV. In such a sum each counts as positive where it favours this order. In the model, parallel spins lie 3.2 meV per spin above this order, with the structure held.", "In the model this order is stable against every small turn, so no spiral, canting or other order lies lower.", "In a classical Monte Carlo (UppASD) it orders at 6.8 K, against 9.8 K in mean field. The Curie–Weiss temperature is −15 K for these classical spins.", "Magnons, by UppASD's linear spin-wave theory without anisotropy: their band is 1.3 meV wide, and long waves travel at 0.87 km/s in the fastest direction and 0.23 in the slowest."]}, "run_times": {"this_property": ["r²SCAN+rVV10 single point, 2 runs (20 atoms, 24 k-points, spin-polarised): 34 to 49 s each on 4 vCPUs (Intel Xeon).", "r²SCAN+rVV10 single point, 10 runs (spin-polarised): from 18 s (20 atoms, 24 k-points) to 41 s (40 atoms, 18 k-points) on 16 vCPUs (Intel Xeon), summing to 4.8 min.", "UppASD, classical Heisenberg Monte Carlo temperature scan with the model's ground state and spin waves (2 spins and 10 couplings per cell, supercells of some thousands of spins): 23 s on 16 vCPUs (AMD EPYC).", "Together these used 88 vCPU-minutes."]}}